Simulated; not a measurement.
{"formula": "FeRuIr2", "space_group": "I4/mmm", "property": "Mössbauer parameters", "of": {"nucleus": "99Ru"}, "method": {"name": "r²SCAN", "program": "dft", "known_error": "In our tests its isomer shifts missed 11 measured ones by 0.06 mm/s on average, of a range of 1.9."}, "notes": ["The parameters are for atoms at rest. Velocities are for the γ ray of 89.4 keV. The coupling is eQVzz, for the excited level's tabulated quadrupole moment Q of +231 mb (Stone, IAEA, INDC(NDS)-0833, 2021).", "The hyperfine field rests on the calculated magnetic order, leaves out its orbital and dipolar parts, which can be as large, and isn't given as a value. In our tests on two oxides, with parallel spins, it was 0.9 and 2.9 times the measured one.", "The isomer shift is against Ru metal, from the density at the nucleus by a straight line that is fitted to the measured shifts of 11 sites. Four of those are complex ions, which we calculated in salts of our own choice. We haven't compared this nucleus's calculated couplings with measured ones.", "Spin–orbit coupling is left out, which can move the gradients at and beside Ir. In our tests it moved some heavy elements' by next to nothing, and Bi's in Bi₂Se₃ by over half.", "The gradients are those of the magnetic state, whose order, uneven filling of the orbitals or slight distortion can give a site a gradient or an asymmetry that the structure's symmetry forbids.", "A range runs over a site's atoms, which the magnetic state makes differ.", "The remaining notes are on the crystal's structure and ground state.", "r²SCAN puts the magnetic metals Cr, Fe and Co too low in energy beside many of their compounds, so one that has been made can seem unstable, most of all where that element is among its competing phases.", "r²SCAN can give a metal moments that are too large, or that the real one lacks, and can choose the wrong order."], "caution": "Some of these results are doubtful; see the notes after them.", "structure": {"cell": {"a": 3.776, "c": 7.615}, "sites": [["Fe", "2a", 0, 0, 0], ["Ru", "2b", 0, 0, 0.5], ["Ir", "4d", 0, 0.5, 0.25]], "relaxed_in": "r²SCAN", "starting_structure": "a calculated one from the Alexandria database"}, "values": {"sites": {"Ru": {"isomer_shift_mm_per_s": -0.16, "quadrupole_coupling_mm_per_s": {"from": -0.04, "to": 0.02}, "Vzz_1e21_V_per_m2": {"from": -0.46, "to": 0.21}, "asymmetry": {"from": 0.14, "to": 0.67}, "contact_hyperfine_field_T": null}}}, "ground_state": {"method": "r²SCAN", "program": "dft", "energy_above_hull_meV_per_atom": 71, "magnetic_order": "antiferromagnetic"}, "notes_on_the_results": {"notes": ["At Ru, a coarser mesh of k-points changes the quadrupole coupling by 0.01 mm/s.", "At Ru the calculation gives a contact hyperfine field of size 0.0 to 20.2 T.", "By Löwdin's projections, Ru's d orbitals hold 7.31 electrons, and dxy + dx²−y² − (dxz + dyz)/2 − dz² is +0.11, with z along the axis of Vzz. These counts move charge from anions to cations, so they compare only between sites with like neighbours, and to about 0.03 electron. A positive imbalance makes Vzz more positive, but uneven p orbitals, which aren't counted, often outweigh it.", "The remaining notes are on the crystal's structure and ground state.", "A non-collinear magnetic order, of which none was calculated, is likely to be lower."]}, "run_times": {"this_property": ["r²SCAN single point with electric field gradients, 2 runs (16 atoms, spin-polarised): 1.7 min (432 k-points) and 2.3 min (960 k-points) on 16 vCPUs (Intel Xeon).", "r²SCAN single point (16 atoms, 1,200 k-points, spin-polarised): 4.5 min on 16 vCPUs (Intel Xeon).", "Together these used 2.3 vCPU-hours."]}}